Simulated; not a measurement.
{"formula": "BeCdSn2As4", "space_group": "I-4", "property": "Pockels effect", "method": {"name": "r²SCAN perturbation theory for χ⁽²⁾, the Raman tensors and the Born charges, and r²SCAN+rVV10 finite displacements for the vibrations at Γ, in a clamped cell at 0 K and at low optical frequency", "program": "The DFT code, with our own scripts for combining those by Veithen, Gonze and Ghosez's formula", "known_error": "The error of these figures isn't known, since our tests against measurement counted no such run."}, "notes": ["The values leave out spin–orbit coupling.", "The remaining notes are on the crystal's structure and ground state.", "With spin–orbit coupling a gap in r²SCAN+rVV10 is usually too narrow, so it needn't be nearer the real one than the gap without."], "caution": "Some of these results are doubtful; see the notes after them.", "values": {"largest_r_pm_per_V": null, "largest_n3r_pm_per_V": null, "largest_n3r_over_the_permittivity_along_the_field_pm_per_V": null}, "structure": {"cell": {"a": 5.817, "c": 11.733}, "sites": [["Be", "2a", 0, 0, 0], ["Cd", "2c", 0, 0.5, 0.25], ["Sn", "2b", 0, 0, 0.5], ["Sn", "2d", 0, 0.5, 0.75], ["As", "8g", 0.2238, 0.2248, 0.8854]], "relaxed_in": "r²SCAN+rVV10", "starting_structure": "a calculated one from the Open Quantum Materials Database"}, "ground_state": {"method": "r²SCAN+rVV10", "program": "dft", "energy_above_hull_meV_per_atom": 22, "magnetic_order": "none"}, "notes_on_the_results": {"notes": ["This run failed a check, so its figures are only in these notes, as calculated, and aren't given as values. In r²SCAN+rVV10 the least direct gap is only 0.49 eV, under our limit of 0.7 eV, below which a response of third order depends strongly on the gap, and may not be converged.", "The electrons' response keeps r²SCAN's own gap, which is about 0.5 eV on its k-mesh, though a mesh can miss the band edges. The cell is clamped, as above its acoustic resonances, so the part that a piezoelectric strain adds is left out.", "r in pm/V, with its electrons' and its ions' parts in brackets, and x, y and z along a, b and c: r₄₁ = +1.89 (+2.65, −0.75), r₆₃ = +1.47 (+2.60, −1.13), r₅₁ = +1.41 (+1.31, +0.11), r₁₃ = +1.17 (+1.28, −0.11), and symmetry gives the rest.", "The largest coefficient for any polarisation of the light and direction of the field is 2.58 pm/V, for light polarised at θ = 50° from z and φ = 26° from x, and a field at θ = 64° from z and φ = 28° from x. The clamped permittivity along that field is 15.3.", "Of that coefficient, taken as positive, the electrons give +3.30 pm/V and the ions −0.72. The ions' largest parts come from the vibrations at 443 cm⁻¹ (−0.45 pm/V, with its kinetic energy 93% on Be), 227 cm⁻¹ (−0.45 pm/V, with 62% on As and 37% on Sn) and 185 cm⁻¹ (+0.33 pm/V, with 53% on As, 27% on Cd and 17% on Sn).", "The electrons' refractive index n at low frequency is 3.608 for light polarised across c and 3.573 along it. A field E changes the refractive index n by −n³rE/2.", "The product n³r reaches 120 pm/V, for about the same light and field as r.", "The ratio of n³r to the clamped permittivity along the field reaches 7.84 pm/V, for about the same light and field as r.", "The remaining notes are on the crystal's structure and ground state.", "In r²SCAN+rVV10, a gap as narrow as this crystal's is often half the real one, or less."]}, "run_times": {"this_property": ["r²SCAN DFPT Raman tensors and χ⁽²⁾ with their ground state (8 atoms, 4×4×4 k-mesh, 9×9×9 k-mesh for the density and further k-points of its own for the field's response): 22 min on 16 vCPUs (AMD EPYC).", "r²SCAN+rVV10 finite-difference Γ-point phonons with their ground state (8 atoms, 200 k-points): 2.3 min on 16 vCPUs (AMD EPYC).", "r²SCAN DFPT permittivity and Born charges with their ground state (8 atoms, 200 k-points, further k-points of its own for the field's response): 1.8 min on 16 vCPUs (AMD EPYC).", "Together these used 6.8 vCPU-hours."]}}